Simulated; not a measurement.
{"formula": "Sc5Si2S2", "space_group": "Cmce", "property": "orbital make-up of the electronic states", "method": {"name": "r²SCAN, with Löwdin's projections of the states", "program": "our DFT code", "known_error": "In our tests on 61 crystals, our DFT code and VASP agreed within 0.05 eV on a centre and 1 point on a share nine times in ten, but another choice of orbitals often changes a share by 10 to 60% of itself, and typically moves a centre by 0.1 eV, or by 0.3 for an early metal's d and 0.7 for a metal's p."}, "notes": ["Our DFT code projects the states on free atoms' orbitals, made orthogonal by Löwdin's method, and our own script averages over energy, so counts and shares are approximate.", "A shell's centre is the mean energy of the middle 80% of its filled states, over all its element's atoms, and its marks are the means around their 10% and 90% points. Its count includes its share of the bonds, so a formally empty shell has one too.", "Energies are from the Fermi level, and states are counted down to −17 eV. A shell may have gaps between its marks, so its centre is a mean and needn't be a level. Weight in a distant band can pull a mark far out, and the centre too.", "Densities of states are of both spins, and are converged to about 5%, except beside narrow peaks and in dips. Those at the Fermi level are averaged over about 0.1 eV, so beside a steep edge they take in its tail.", "The rest of the states lies in shells that aren't named, such as most elements' outer s, or in no orbital, as between the atoms. Most metals' empty p shells aren't projected on, so their neighbours' counts and shares take in part of that weight.", "The d shell of Sc is wide enough to take in part of the neighbours' states, so its weight in the filled states and at the Fermi level can be too high."], "caution": "The crystal's structure or ground state is in some doubt; see the notes after the results.", "values": {"filled_shells": {"Sc 3d": {"electrons_per_atom": 2.0, "centre_eV": -2.28, "lower_mark_eV": -6.9, "upper_mark_eV": -0.2}, "Si 3p": {"electrons_per_atom": 3.3, "centre_eV": -2.94, "lower_mark_eV": -5.8, "upper_mark_eV": -1.6}, "S 3p": {"electrons_per_atom": 4.8, "centre_eV": -5.29, "lower_mark_eV": -6.3, "upper_mark_eV": -4.0}}, "states_at_the_fermi_level_per_eV_per_atom": 0.66, "mean_states_per_eV_per_atom_in_ranges_from_the_fermi_level": {"−1.5 to 0 eV": 0.37, "−0.3 to 0 eV": 0.67, "0 to 0.3 eV": 0.59, "0 to 1.5 eV": 0.69}, "shares_at_the_fermi_level_percent": {"Sc 3d": 86, "Si 3p": 3, "S 3p": 1, "the rest": 9}, "states_at_the_fermi_level_per_eV_per_atom_of_its_element": {"Sc 3d": 1.02, "Si 3p": 0.096, "S 3p": 0.04}}, "structure": {"cell": {"a": 13.319, "b": 6.986, "c": 7.009}, "sites": [["Sc", "4a", 0, 0, 0], ["Sc", "16g", 0.1375, 0.1684, 0.335], ["Si", "8f", 0, 0.1263, 0.6255], ["S", "8d", 0.2009, 0, 0]], "relaxed_in": "r²SCAN", "starting_structure": "a calculated one from the Alexandria database"}, "ground_state": {"method": "r²SCAN", "program": "our DFT code", "energy_above_hull_meV_per_atom": 78, "magnetic_order": "ferromagnetic"}, "notes_on_the_results": {"notes": ["Within 1.5 eV of the Fermi level the density of states, per eV and atom and averaged over about 0.1 eV, is highest (0.86) at +1.30 eV. Unaveraged, it is under 0.002, as in a gap or a very light band, from about −1.48 to −1.03 eV.", "The remaining notes are on the crystal's structure and ground state.", "DFT often gives a metal weak moments that the real one lacks, so this one's may not be real."]}, "run_times": {"this_property": ["Our DFT code, r²SCAN single point with density of states (18 atoms, 180 k-points, 1,210-point k-mesh for the density of states, spin-polarised): 2.0 min on 16 vCPUs (AMD EPYC)."]}}